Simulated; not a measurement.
{"formula": "Ba4Ir6O19", "space_group": "I23", "property": "phonon spectrum", "method": {"name": "harmonic phonons by finite displacements in r²SCAN", "program": "The DFT code for the forces and phonopy 4.13 for the dynamical matrices, with our own scripts for the force constants, their interpolation and the sums", "known_error": "In our tests on crystals that r²SCAN makes magnetic metals, the highest optical frequency at Γ, without any longitudinal shift, was typically 4% from the measured one and at worst 19% (12 crystals), but it gave a stable ferromagnet (hcp Co) a large imaginary mode in two programs. Those tests had phonopy's usual interpolation, and not this one, which hasn't been tested against measurement. It's least sure for the softest sound waves, which it can make too stiff or too soft, and so for the displacements, above all in layers, chains or molecules."}, "notes": ["Those differ slightly, which adds to the error of any difference between the runs, and can by itself fail a check.", "The force constants are from frozen waves at 6 distinct wavevectors, on a superlattice that is at least 16 Å across.", "Its magnetic state has less symmetry than its space group, as has any distortion that comes with it, which can split modes, and where it makes two kinds of one named point, the softer is listed.", "The electrons are smeared by 0.15 eV, which weakens any anomaly that comes from the Fermi surface.", "The sums over the modes are given whether or not the crystal survives to each temperature, and leave out anharmonicity, thermal expansion, the electrons' part and the spins' part.", "The k-points can move a metal's low modes far: in our tests a denser mesh raised one by half in one metal, and made a large imaginary one real in another.", "The spectrum is that of this magnetic state, and weak moments that the real metal lacks could hide an instability.", "An instability that the Fermi surface causes between the calculated wavevectors could be missed, as could a weak one to a uniform strain.", "The Debye temperature is that of a Debye spectrum with the same mean frequency, and can lie far from the usual one, which rests on the sound waves.", "The values leave out spin–orbit coupling.", "The remaining notes are on the crystal's structure and ground state.", "Without a U, r²SCAN can turn an insulating oxide or halide with moments into a metal.", "The magnetic orders were compared without spin–orbit coupling, which is strong on Ir, and can change which is lowest.", "r²SCAN can give a metal moments that are too large, or that the real one lacks, and can choose the wrong order."], "caution": "Some of these results are doubtful; see the notes after them.", "values": {"has_imaginary_modes": false, "highest_frequency_cm-1": 704, "optical_frequencies_at_gamma_cm-1": [68, 69, 69, 77, 77, 77, 102, 103, 103, 103, 104, 113, 114, 114, 132, 141, 141, 142, 164, 166, 166, 174, 178, 178, 192, 215, 217, 218, 236, 243, 246, 261, 266, 268, 302, 303, 303, 317, 320, 320, 322, 322, 330, 353, 354, 358, 366, 368, 400, 401, 407, 417, 431, 452, 460, 461, 472, 476, 478, 481, 532, 533, 533, 534, 540, 546, 552, 557, 564, 567, 572, 573, 638, 656, 665, 667, 668, 670, 678, 678, 680, 690, 697, 702], "frequencies_at_zone_boundary_cm-1": {"N": [47, 53, 56, 62, 65, 74, 79, 83, 86, 90, 93, 101, 106, 107, 113, 118, 119, 121, 131, 134, 137, 142, 163, 166, 170, 174, 182, 197, 204, 213, 218, 230, 242, 254, 268, 277, 289, 295, 298, 300, 302, 309, 315, 316, 320, 322, 330, 337, 363, 371, 375, 399, 412, 419, 421, 422, 437, 442, 453, 457, 473, 481, 485, 517, 529, 532, 540, 548, 549, 552, 559, 560, 564, 575, 588, 645, 652, 657, 665, 665, 677, 680, 683, 686, 688, 692, 694], "H": [57, 58, 58, 70, 71, 71, 90, 90, 90, 99, 99, 99, 104, 105, 116, 117, 118, 135, 140, 140, 140, 157, 158, 159, 173, 179, 179, 211, 216, 223, 225, 226, 260, 270, 277, 278, 284, 285, 292, 293, 296, 300, 304, 306, 325, 335, 340, 346, 381, 384, 385, 401, 408, 409, 439, 450, 456, 458, 459, 467, 474, 478, 480, 532, 532, 532, 542, 548, 550, 552, 554, 561, 565, 566, 575, 642, 650, 661, 662, 667, 673, 676, 679, 686, 693, 703, 704]}, "dispersion_cm-1": {"(ζ, 0, 0)": {"ζ = 0": [0, 0, 0, 68, 69, 69, 77, 77, 77, 102, 103, 103, 103, 104, 113, 114, 114, 132, 141, 141, 142, 164, 166, 166, 174, 178, 178, 192, 215, 217, 218, 236, 243, 246, 261, 266, 268, 302, 303, 303, 317, 320, 320, 322, 322, 330, 353, 354, 358, 366, 368, 400, 401, 407, 417, 431, 452, 460, 461, 472, 476, 478, 481, 532, 533, 533, 534, 540, 546, 552, 557, 564, 567, 572, 573, 638, 656, 665, 667, 668, 670, 678, 678, 680, 690, 697, 702], "ζ = 1/2*": [37, 42, 66, 67, 68, 78, 81, 84, 88, 92, 95, 98, 103, 107, 110, 117, 125, 132, 134, 138, 142, 155, 161, 164, 174, 176, 179, 204, 209, 215, 222, 230, 251, 256, 276, 279, 286, 293, 295, 300, 303, 307, 310, 314, 321, 335, 336, 355, 356, 372, 390, 399, 402, 418, 427, 435, 441, 451, 456, 462, 471, 484, 487, 529, 530, 532, 534, 548, 549, 554, 554, 565, 567, 577, 578, 644, 654, 662, 666, 667, 675, 679, 682, 685, 690, 692, 703], "ζ = 1": [57, 58, 58, 70, 71, 71, 90, 90, 90, 99, 99, 99, 104, 105, 116, 117, 118, 135, 140, 140, 140, 157, 158, 159, 173, 179, 179, 211, 216, 223, 225, 226, 260, 270, 277, 278, 284, 285, 292, 293, 296, 300, 304, 306, 325, 335, 340, 346, 381, 384, 385, 401, 408, 409, 439, 450, 456, 458, 459, 467, 474, 478, 480, 532, 532, 532, 542, 548, 550, 552, 554, 561, 565, 566, 575, 642, 650, 661, 662, 667, 673, 676, 679, 686, 693, 703, 704]}, "(ζ, ζ, 0)": {"ζ = 0": [0, 0, 0, 68, 69, 69, 77, 77, 77, 102, 103, 103, 103, 104, 113, 114, 114, 132, 141, 141, 142, 164, 166, 166, 174, 178, 178, 192, 215, 217, 218, 236, 243, 246, 261, 266, 268, 302, 303, 303, 317, 320, 320, 322, 322, 330, 353, 354, 358, 366, 368, 400, 401, 407, 417, 431, 452, 460, 461, 472, 476, 478, 481, 532, 533, 533, 534, 540, 546, 552, 557, 564, 567, 572, 573, 638, 656, 665, 667, 668, 670, 678, 678, 680, 690, 697, 702], "ζ = 1/4*": [27, 35, 53, 67, 70, 72, 76, 79, 84, 93, 98, 100, 104, 107, 109, 117, 123, 130, 134, 139, 140, 160, 166, 167, 172, 175, 177, 204, 206, 211, 216, 238, 243, 249, 270, 274, 283, 293, 298, 302, 303, 310, 316, 321, 324, 332, 338, 347, 363, 366, 369, 400, 406, 411, 427, 434, 439, 446, 456, 465, 472, 480, 486, 524, 530, 533, 537, 544, 549, 552, 555, 564, 567, 573, 581, 641, 655, 661, 665, 667, 672, 679, 682, 682, 691, 692, 699], "ζ = 1/2": [47, 53, 56, 62, 65, 74, 79, 83, 86, 90, 93, 101, 106, 107, 113, 118, 119, 121, 131, 134, 137, 142, 163, 166, 170, 174, 182, 197, 204, 213, 218, 230, 242, 254, 268, 277, 289, 295, 298, 300, 302, 309, 315, 316, 320, 322, 330, 337, 363, 371, 375, 399, 412, 419, 421, 422, 437, 442, 453, 457, 473, 481, 485, 517, 529, 532, 540, 548, 549, 552, 559, 560, 564, 575, 588, 645, 652, 657, 665, 665, 677, 680, 683, 686, 688, 692, 694]}, "(ζ, ζ, ζ)": {"ζ = 0": [0, 0, 0, 68, 69, 69, 77, 77, 77, 102, 103, 103, 103, 104, 113, 114, 114, 132, 141, 141, 142, 164, 166, 166, 174, 178, 178, 192, 215, 217, 218, 236, 243, 246, 261, 266, 268, 302, 303, 303, 317, 320, 320, 322, 322, 330, 353, 354, 358, 366, 368, 400, 401, 407, 417, 431, 452, 460, 461, 472, 476, 478, 481, 532, 533, 533, 534, 540, 546, 552, 557, 564, 567, 572, 573, 638, 656, 665, 667, 668, 670, 678, 678, 680, 690, 697, 702], "ζ = 1/2*": [61, 61, 62, 63, 67, 76, 77, 77, 97, 97, 98, 99, 113, 113, 114, 114, 116, 125, 125, 126, 135, 168, 168, 170, 171, 172, 188, 197, 199, 201, 231, 232, 235, 275, 280, 286, 297, 297, 298, 310, 311, 312, 313, 320, 324, 326, 328, 330, 367, 372, 385, 410, 413, 415, 417, 421, 423, 435, 447, 450, 476, 482, 487, 526, 529, 533, 545, 548, 551, 554, 556, 559, 562, 563, 597, 653, 656, 666, 668, 670, 671, 678, 681, 686, 688, 690, 694], "ζ = 1": [57, 58, 58, 70, 71, 71, 90, 90, 90, 99, 99, 99, 104, 105, 116, 117, 118, 135, 140, 140, 140, 157, 158, 159, 173, 179, 179, 211, 216, 223, 225, 226, 260, 270, 277, 278, 284, 285, 292, 293, 296, 300, 304, 306, 325, 335, 340, 346, 381, 384, 385, 401, 408, 409, 439, 450, 456, 458, 459, 467, 474, 478, 480, 532, 532, 532, 542, 548, 550, 552, 554, 561, 565, 566, 575, 642, 650, 661, 662, 667, 673, 676, 679, 686, 693, 703, 704]}}, "density_of_states": {"bin_width_cm-1": 40, "percent_of_modes": [1, 7, 11, 6, 7, 5, 4, 10, 6, 3, 6, 5, 2, 10, 4, 0, 8, 6]}, "mean_frequency_cm-1": 346, "mean_frequency_by_element_cm-1": {"Ba": 97, "Ir": 199, "O": 444}, "debye_temperature_of_the_mean_frequency_K": 663, "widest_gap_cm-1": 41, "branch_groups": [{"branches": 63, "range_cm-1": [0, 487], "kinetic_energy_percent": {"O": 54, "Ir": 27, "Ba": 19}}, {"branches": 12, "range_cm-1": [517, 597], "kinetic_energy_percent": {"O": 95}}, {"branches": 12, "range_cm-1": [638, 704], "kinetic_energy_percent": {"O": 97}}], "zero_point_energy_meV_per_atom": 64.3, "vibrational_free_energy_meV_per_atom": {"50 K": 64, "100 K": 62, "200 K": 51, "298 K": 33, "600 K": -59, "1000 K": -237}, "vibrational_entropy_J_per_K_mol_atoms": {"50 K": 2.0, "100 K": 6.2, "200 K": 14.4, "298 K": 21.3, "600 K": 36.3, "1000 K": 48.5}, "isochoric_heat_capacity_J_per_K_mol_atoms": {"50 K": 3.9, "100 K": 8.5, "200 K": 15.4, "298 K": 19.2, "600 K": 23.2, "1000 K": 24.3}, "isochoric_specific_heat_at_298_K_J_per_g_K": 0.278, "mean_on_site_force_constant_N_per_m": {"Ba": 90, "Ir": 642, "O": 212}, "rms_displacement_along_one_axis_at_298_K_Å": {"Ba": 0.091, "Ir": 0.057, "O": 0.084}, "rms_displacement_along_one_axis_at_0_K_Å": {"Ba": 0.038, "Ir": 0.025, "O": 0.055}}, "structure": {"cell": {"a": 9.435}, "sites": [["Ba", "8c", 0.1544, 0.1544, 0.1544], ["Ir", "12e", 0.1597, 0.5, 0], ["O", "2a", 0, 0, 0], ["O", "12d", 0.3634, 0, 0], ["O", "24f", 0.0093, 0.2962, 0.6533]], "relaxed_in": "r²SCAN", "starting_structure": "a guess, made by putting other elements into another crystal's structure, and relaxing or resizing it with learned potentials"}, "ground_state": {"method": "r²SCAN", "program": "dft", "energy_above_hull_meV_per_atom": 0, "magnetic_order": "antiferromagnetic"}, "notes_on_the_results": {"notes": ["For the interpolation, each force constant is shared among its pair's periodic images, with weights that fall as the seventh power of their distance, and the shares are then adjusted to meet Born and Huang's conditions of rotational invariance and zero stress. That leaves the modes at the superlattice's own wavevectors as they were calculated.", "Calculated apart, the lowest mode is 26 cm⁻¹ at q = (1/3, 0, 0), where the interpolation gives 25. Wavevectors q are in the reciprocal axes of the conventional cell.", "The k-mesh stands for a supercell 38 Å across, and not the 48 or more that we aim at in a metal, to keep within our limits on one calculation's memory and time. One further wave was calculated apart, and the interpolation doesn't use it.", "The zone's boundary is listed only where a wave doubles the cell. The softest mode there has 50% of its kinetic energy on Ir, 33% on Ba and 17% on O. O moves furthest.", "It's calculated as a metal, without LO–TO splitting, so if the real crystal has a gap, the top of each band of modes may be too low.", "The forces are those of its calculated antiferromagnetic order at 0 K.", "The dispersion's lines are in the reciprocal axes of the conventional cell, and run from Γ up to the wave that doubles the primitive cell. A point with * is interpolated, which is least sure for the lowest branches, and can make a real mode imaginary, or an imaginary one real. The moments make some equivalent directions unlike. Each line is only one of those, and its indices don't say which.", "The remaining notes are on the crystal's structure and ground state.", "Spin–orbit coupling takes the ground state's density of states at the Fermi level from 0.28 to 0.46 per eV per atom.", "By the formula's charges, its Ir has four 5d electrons, and in an octahedron spin–orbit coupling usually leaves such an ion with no moment (J = 0). So the real crystal may well have no moments on Ir, and no order of them. In our tests K₂OsBr₆ and Ba₂YIrO₆ kept their moments even with the coupling, though both are really non-magnetic (Warzanowski et al., doi:10.1103/PhysRevB.108.125120, 2023; and Hammerath et al., arXiv:1707.06027, 2017)."]}, "run_times": {"this_property": ["r²SCAN single point, 401 runs (spin-polarised): from 1.8 min (58 atoms, 64 k-points) to 18 min (116 atoms, 32 k-points) on 16 vCPUs, summing to 49 h.", "r²SCAN single point, 44 runs (348 atoms, 12 k-points, spin-polarised): 22 to 82 min each on 32 vCPUs, summing to 28 h.", "r²SCAN single point, 2 runs (58 atoms, 64 k-points, spin-polarised): 14 to 18 min each on 16 vCPUs (AMD EPYC).", "phonopy, phonon spectrum and thermal properties from given force constants (29 atoms): 4 s on 4 vCPUs (AMD EPYC).", "phonopy, phonon spectrum and thermal properties from given force constants (29 atoms): 12 s on 1 vCPU (Intel Xeon).", "phonopy, phonon density of states from given force constants (29 atoms): 3 s on 1 vCPU (Intel Xeon).", "phonopy, phonon dispersion from given force constants (29 atoms): 1 s on 1 vCPU (Intel Xeon).", "Together these used 1671 vCPU-hours."]}}